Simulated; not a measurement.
{"subject": "Diffusion of Ag in place of Cu, with one Cu vacancy, along the (112)[1-10] symmetric tilt boundary of CuAl2 (θ phase)", "series": ["Vacancies, alone or with a guest, diffusing along the (112)[1-10] symmetric tilt boundary of CuAl2 (θ phase), in which the moving element changes", "Diffusion of Ag in place of Cu, with one Cu vacancy, along grain boundaries of CuAl2 (θ phase), in which the boundary changes"], "method": "Plane-wave PAW r²SCAN, at a cutoff of 450 eV, with no spin–orbit coupling, zero-point energy, tunnelling or entropy. The periodic cell has 138 sites and one defect, 9.8 Å from its images. Its size is fixed, as are the atoms at its second boundary, 12.1 Å away. The perfect crystal's cell has 96 sites, and meshes that are about as dense. A learned potential proposed the defect's forms and the hops between them, some of several atoms at once, within about 4.5 Å of the boundary. An optimiser of ours then relaxed on r²SCAN's forces the forms that might be lowest, and the forms and saddles of the lowest routes, aiming at 0.03 eV/Å, on 6 k-points and with a Gaussian smearing of 0.25 eV. Those runs had no spin. It passed by those of the host's hops that the potential, corrected by the case's DFT results, put about 0.3 eV or more under their route's top. For some lesser hop it found only a path that stays under the route's top, and no saddle. Hops in which atoms pass from site to site in a ring round the cell, or that take an antisite about half its width from the rest of the defect, were left out. Each relaxed hop was traced from end to end, in steps that move no atom by more than about 1 Å, so a short one may have no points but its ends and its top. No frequencies were calculated. Each energy is a single point on 31 k-points, with a search for lower electronic states, extrapolated from a smearing of 0.15 eV. There the program solves a few k-points and interpolates to the rest, and the search's trials take a coarser mesh. The other methods are such single points on r²SCAN's deciding structures, on 31 k-points, scaled to their own volume of CuAl2: PBEsol (360 eV, lengths × 1.0011) and RPBE (360 eV, lengths × 1.0199). Lengths, charges and moments are r²SCAN's. A route is a chain of hops that carries Ag on without end, at least partly along the named direction, and its migration barrier is its highest point over that defect's lowest form. A guest and its vacancy or extra atom travel together, within about half the cell's width, so routes on which they part are left out. Of the host's atoms only Cu was sent from site to site, so forms and routes with antisites weren't sought, though any that turned up count. They could raise or lower the barrier. Each migration barrier counts from the lowest state in its own cell, so where the boundary binds the mover it can have a higher one than the crystal and still carry more.", "known_errors": "In random cases without a gap, a second search, twice as hard and on another potential, changed the easiest direction's value by 0.03 eV on average (2% of the mean value), and by over 0.1 eV in 4 of 32, and the other direction's by 0.02 eV on average (1% of the mean value), and by over 0.1 eV in 3 of 32. In tests, mostly of metals' grain boundaries, a new search in a cell of about twice the area changed the easiest direction's value by 0.15 eV on average (8% of the mean value), and by over 0.1 eV in 7 of 12, and the other direction's by 0.13 eV on average (6% of the mean value), and by over 0.1 eV in 3 of 11. One ordered boundary or interface at 0 K isn't a real one, which is more disordered and has many routes. ", "lab_check": "Too few measurements could be compared to pass or fail our migration barriers in conducting compounds. The mean error of r²SCAN was 1.56 eV for 3 loosely measured activation energies of guests in films of TiN (205% of their size, with all of ours too high). Such measurements disagree widely, and a film may have open gaps between its grains.", "clean_boundary": {"method": "r²SCAN", "crystal": "θ phase", "disorientation_deg": 59.03, "energy_J_m2": 0.232, "excess_volume_A": 0.06, "roomiest_hole_radius_A": 2.33, "roomiest_hole_radius_in_the_bulk_A": 1.85, "repeat_in_coincidence_cells": 2, "found_by": "A search of 14,672 trials on interatomic potentials, ranked by the learned PET-MAD, varied the grains' slide, the boundary's number of atoms and its repeat, at the crystal's composition. r²SCAN relaxed the lowest candidates, and this is the lowest of those that ended soundly, or the simplest that ties with it."}, "doubts": ["At the boundary a lone Cu vacancy's lowest route passes through antisites in r²SCAN. Those weren't sought systematically beside the guest, so the guest's barrier may be too high, and its values don't compare with that vacancy's.", "Some of these results are doubtful; see the notes after them."], "in_the_perfect_crystal": [{"defect": "Ag in place of Cu, with one Cu vacancy", "searched": {"PET-MAD": {"starts": 111, "forms": 48, "paths": 180}, "r²SCAN": {"forms": 5, "paths": 4}}, "forms": [{"form": "A", "Ag": {"neighbours_A": {"Al": [2.58, 2.58, 2.58, 2.58, 2.7, 2.7, 2.7, 2.7], "Cu": [2.62]}, "next_atom_beyond_those_A": 4.01, "Voronoi_volume_A3": 15.2, "from_the_nearest_Cu_site_A": 0.22, "Bader_charge_e": -2.36}, "emptiest_Cu_site_before_it_was_emptied": {"neighbours_A": {"Cu": [2.4, 2.4], "Al": [2.56, 2.56, 2.56, 2.56, 2.56, 2.56, 2.56, 2.56]}, "next_atom_beyond_those_A": 4.24, "Voronoi_volume_A3": 12.1}, "nearest_atom_to_that_site_now_A": 2.18, "Ag_to_that_A": 2.18, "over_the_lowest_form_eV": {"r²SCAN": 0.0}}, {"form": "B", "Ag": {"neighbours_A": {"Cu": [2.46, 2.46], "Al": [2.64, 2.64, 2.64, 2.65, 2.65, 2.65, 2.66, 2.7]}, "next_atom_beyond_those_A": 4.22, "Voronoi_volume_A3": 13.5, "from_the_nearest_Cu_site_A": 0.02, "Bader_charge_e": -2.17}, "emptiest_Cu_site_before_it_was_emptied": {"neighbours_A": {"Cu": [2.4, 2.4], "Al": [2.56, 2.56, 2.56, 2.56, 2.56, 2.56, 2.56, 2.56]}, "next_atom_beyond_those_A": 4.24, "Voronoi_volume_A3": 12.1}, "nearest_atom_to_that_site_now_A": 2.33, "Ag_to_that_A": 4.86, "over_the_lowest_form_eV": {"r²SCAN": 0.23}}, {"form": "C", "Ag": {"neighbours_A": {"Cu": [2.6, 2.72], "Al": [2.72, 2.73, 2.74, 2.8, 2.96, 2.99, 3.11, 3.12, 3.15]}, "next_atom_beyond_those_A": 3.37, "Voronoi_volume_A3": 17.4, "from_the_nearest_Cu_site_A": 2.29, "Bader_charge_e": -0.77}, "antisites": ["Ag on Al, 2.6 Å from the empty site", "Al on Cu, 4.9 Å from the empty site"], "element_of_the_empty_site": "Cu", "emptiest_Cu_site_before_it_was_emptied": {"neighbours_A": {"Cu": [2.4, 2.4], "Al": [2.56, 2.56, 2.56, 2.56, 2.56, 2.56, 2.56, 2.56]}, "next_atom_beyond_those_A": 4.24, "Voronoi_volume_A3": 12.1}, "nearest_atom_to_that_site_now_A": 0.11, "Ag_to_that_A": 2.85, "host_atoms_well_off_their_sites": 1, "over_the_lowest_form_eV": {"r²SCAN": 0.44}}, {"form": "D", "Ag": {"neighbours_A": {"Cu": [2.59, 2.86], "Al": [2.63, 2.72, 2.79, 2.82, 2.94, 2.97, 3.05, 3.09, 3.14]}, "next_atom_beyond_those_A": 3.29, "Voronoi_volume_A3": 17.2, "from_the_nearest_Cu_site_A": 2.32, "Bader_charge_e": -0.84}, "antisites": ["Ag on Al, 2.6 Å from the empty site", "Al on Cu, 4.2 Å from the empty site"], "element_of_the_empty_site": "Cu", "emptiest_Cu_site_before_it_was_emptied": {"neighbours_A": {"Cu": [2.4, 2.4], "Al": [2.56, 2.56, 2.56, 2.56, 2.56, 2.56, 2.56, 2.56]}, "next_atom_beyond_those_A": 4.24, "Voronoi_volume_A3": 12.1}, "nearest_atom_to_that_site_now_A": 0.03, "Ag_to_that_A": 2.66, "host_atoms_well_off_their_sites": 1, "over_the_lowest_form_eV": {"r²SCAN": 0.47}}], "main_hops": [{"hop": 1, "between_forms": ["B", "C"], "atoms_that_move_A": [["Ag", 2.27], ["Al", 2.27]], "Ag_at_the_top": {"neighbours_A": {"Cu": [2.51, 2.74], "Al": [2.52, 2.54, 2.67, 2.69, 2.79]}, "next_atom_beyond_those_A": 3.2, "Voronoi_volume_A3": 16.4}, "top_over_its_two_ends_eV": {"r²SCAN": [0.89, 0.68]}, "top_over_the_lowest_form_eV": {"r²SCAN": 1.12}}, {"hop": 2, "between_forms": ["C", "D"], "atoms_that_move_A": [["Cu", 2.35]], "Cu_at_the_top": {"neighbours_A": {"Al": [2.35, 2.42, 2.43], "Ag": [2.53]}, "next_atom_beyond_those_A": 3.01, "Voronoi_volume_A3": 15.6}, "top_over_its_two_ends_eV": {"r²SCAN": [0.92, 0.9]}, "top_over_the_lowest_form_eV": {"r²SCAN": 1.37}}], "lowest_route_in_any_direction": {"hops_in_a_repeat": 8, "repeat_A": 4.8, "highest_hop": 2, "migration_barrier_eV": {"r²SCAN": 1.37, "PBEsol": 1.4, "RPBE": 1.13}}}], "at_the_boundary": [{"defect": "Ag in place of Cu, with one Cu vacancy", "searched": {"PET-MAD": {"starts": 716, "forms": 552, "paths": 379}, "r²SCAN": {"forms": 49, "paths": 33, "further_tops_looked_at": 12}}, "forms": [{"form": "A", "Ag": {"height_A": 0.66, "neighbours_A": {"Al": [2.58, 2.6, 2.62, 2.63, 2.74, 2.88, 2.9, 2.9], "Cu": [2.64, 2.68, 2.79]}, "next_atom_beyond_those_A": 3.96, "Voronoi_volume_A3": 14.9, "from_the_nearest_Cu_site_A": 2.25}, "antisites": ["Ag on Al, 4.8 Å from the empty site", "Al on Cu, 3.7 Å from the empty site", "Al on Cu, 4.3 Å from the empty site", "Cu on Al, 2.5 Å from the empty site"], "element_of_the_empty_site": "Cu", "emptiest_Cu_site_before_it_was_emptied": {"height_A": 0.03, "neighbours_A": {"Al": [2.43, 2.46, 2.58, 2.59, 2.62, 2.66, 2.77], "Cu": [2.48, 2.72]}, "next_atom_beyond_those_A": 3.1, "Voronoi_volume_A3": 13.8}, "nearest_atom_to_that_site_now_A": 0.46, "Ag_to_that_A": 3.02, "host_atoms_well_off_their_sites": 3, "over_the_lowest_form_eV": {"r²SCAN": 0.0}}, {"form": "B", "Ag": {"height_A": 0.38, "neighbours_A": {"Al": [2.57, 2.6, 2.61, 2.63, 2.75, 2.89, 2.89, 2.91], "Cu": [2.64, 2.68, 2.79]}, "next_atom_beyond_those_A": 3.97, "Voronoi_volume_A3": 14.9, "from_the_nearest_Cu_site_A": 2.52}, "emptiest_Cu_site_before_it_was_emptied": {"height_A": 0.07, "neighbours_A": {"Al": [2.41, 2.54, 2.56, 2.61, 2.66, 2.69, 2.83, 2.87, 2.92], "Cu": [2.5, 2.89]}, "next_atom_beyond_those_A": 3.44, "Voronoi_volume_A3": 13.9}, "nearest_atom_to_that_site_now_A": 1.59, "Ag_to_that_A": 3.46, "host_atoms_well_off_their_sites": 2, "over_the_lowest_form_eV": {"r²SCAN": 0.01}}, {"form": "C", "Ag": {"height_A": 0.1, "neighbours_A": {"Al": [2.5, 2.65, 2.67, 2.7, 2.73, 2.75, 2.89, 2.92, 3.09], "Cu": [2.6, 2.83]}, "next_atom_beyond_those_A": 3.37, "Voronoi_volume_A3": 15.2, "from_the_nearest_Cu_site_A": 0.04}, "emptiest_Cu_site_before_it_was_emptied": {"height_A": 0.21, "neighbours_A": {"Al": [2.39, 2.44, 2.45, 2.52, 2.56, 2.6, 2.69], "Cu": [2.52, 2.74, 2.98]}, "next_atom_beyond_those_A": 3.19, "Voronoi_volume_A3": 13.1}, "nearest_atom_to_that_site_now_A": 2.09, "Ag_to_that_A": 4.28, "over_the_lowest_form_eV": {"r²SCAN": 0.09}}, {"form": "D", "Ag": {"height_A": 0.09, "neighbours_A": {"Al": [2.5, 2.65, 2.67, 2.69, 2.73, 2.83, 2.83, 2.9, 2.97], "Cu": [2.63, 3.0]}, "next_atom_beyond_those_A": 3.54, "Voronoi_volume_A3": 15.3, "from_the_nearest_Cu_site_A": 0.14}, "emptiest_Cu_site_before_it_was_emptied": {"height_A": 0.03, "neighbours_A": {"Al": [2.43, 2.46, 2.58, 2.59, 2.62, 2.66, 2.77], "Cu": [2.48, 2.72]}, "next_atom_beyond_those_A": 3.1, "Voronoi_volume_A3": 13.8}, "nearest_atom_to_that_site_now_A": 2.14, "Ag_to_that_A": 4.71, "over_the_lowest_form_eV": {"r²SCAN": 0.16}}, {"form": "E", "Ag": {"height_A": 1.57, "neighbours_A": {"Al": [2.51, 2.57, 2.67, 2.68, 2.68, 2.74, 2.77, 2.85], "Cu": [2.59, 2.64, 2.83]}, "next_atom_beyond_those_A": 3.93, "Voronoi_volume_A3": 14.0, "from_the_nearest_Cu_site_A": 0.11}, "emptiest_Cu_site_before_it_was_emptied": {"height_A": 0.03, "neighbours_A": {"Al": [2.43, 2.46, 2.58, 2.59, 2.62, 2.66, 2.77], "Cu": [2.48, 2.72]}, "next_atom_beyond_those_A": 3.1, "Voronoi_volume_A3": 13.8}, "nearest_atom_to_that_site_now_A": 2.2, "Ag_to_that_A": 3.73, "over_the_lowest_form_eV": {"r²SCAN": 0.36}}, {"form": "F", "Ag": {"height_A": 0.01, "neighbours_A": {"Al": [2.53, 2.58, 2.64, 2.68, 2.75, 2.76, 2.77], "Cu": [2.59, 2.75]}, "next_atom_beyond_those_A": 3.17, "Voronoi_volume_A3": 15.2, "from_the_nearest_Cu_site_A": 0.04}, "emptiest_Cu_site_before_it_was_emptied": {"height_A": 1.95, "neighbours_A": {"Cu": [2.46, 2.52], "Al": [2.46, 2.51, 2.54, 2.55, 2.56, 2.57, 2.62, 2.66]}, "next_atom_beyond_those_A": 3.76, "Voronoi_volume_A3": 12.6}, "nearest_atom_to_that_site_now_A": 2.35, "Ag_to_that_A": 4.81, "over_the_lowest_form_eV": {"r²SCAN": 0.79}}, {"form": "G", "Ag": {"height_A": 0.01, "neighbours_A": {"Al": [2.51, 2.61, 2.64, 2.68, 2.72, 2.73, 2.79], "Cu": [2.6, 2.79]}, "next_atom_beyond_those_A": 3.14, "Voronoi_volume_A3": 15.1, "from_the_nearest_Cu_site_A": 0.12}, "emptiest_Cu_site_before_it_was_emptied": {"height_A": 1.64, "neighbours_A": {"Al": [2.45, 2.51, 2.54, 2.59, 2.59, 2.63, 2.64, 2.65], "Cu": [2.47, 2.5, 2.98]}, "next_atom_beyond_those_A": 3.82, "Voronoi_volume_A3": 12.5}, "nearest_atom_to_that_site_now_A": 2.33, "Ag_to_that_A": 3.74, "over_the_lowest_form_eV": {"r²SCAN": 0.86}}, {"form": "H", "Ag": {"height_A": 0.06, "neighbours_A": {"Al": [2.49, 2.61, 2.68, 2.7, 2.72, 2.75, 2.87, 2.91, 3.11], "Cu": [2.6]}, "next_atom_beyond_those_A": 3.31, "Voronoi_volume_A3": 15.6, "from_the_nearest_Cu_site_A": 0.3}, "emptiest_Cu_site_before_it_was_emptied": {"height_A": 1.85, "neighbours_A": {"Al": [2.49, 2.52, 2.52, 2.56, 2.56, 2.61, 2.68, 2.76, 2.94], "Cu": [2.53, 2.72]}, "next_atom_beyond_those_A": 3.91, "Voronoi_volume_A3": 13.0}, "nearest_atom_to_that_site_now_A": 2.34, "Ag_to_that_A": 2.84, "over_the_lowest_form_eV": {"r²SCAN": 0.88}}, {"form": "I", "Ag": {"height_A": 1.66, "neighbours_A": {"Al": [2.53, 2.59, 2.59, 2.66, 2.72, 2.79, 3.02], "Cu": [2.54, 2.72, 2.81]}, "next_atom_beyond_those_A": 3.73, "Voronoi_volume_A3": 15.0, "from_the_nearest_Cu_site_A": 2.34}, "emptiest_Cu_site_before_it_was_emptied": {"height_A": 1.95, "neighbours_A": {"Cu": [2.46, 2.52], "Al": [2.46, 2.51, 2.54, 2.55, 2.56, 2.57, 2.62, 2.66]}, "next_atom_beyond_those_A": 3.76, "Voronoi_volume_A3": 12.6}, "nearest_atom_to_that_site_now_A": 2.2, "Ag_to_that_A": 4.72, "host_atoms_well_off_their_sites": 2, "over_the_lowest_form_eV": {"r²SCAN": 1.43}}, {"form": "J", "Ag": {"height_A": 0.1, "neighbours_A": {"Al": [2.56, 2.58, 2.61, 2.67, 2.76, 2.78, 2.81, 2.86, 3.18], "Cu": [2.72, 2.92]}, "next_atom_beyond_those_A": 3.8, "Voronoi_volume_A3": 15.5, "from_the_nearest_Cu_site_A": 0.79}, "emptiest_Cu_site_before_it_was_emptied": {"height_A": 1.56, "neighbours_A": {"Al": [2.45, 2.46, 2.47, 2.53, 2.53, 2.59, 2.66, 2.69, 2.85], "Cu": [2.52]}, "next_atom_beyond_those_A": 4.03, "Voronoi_volume_A3": 12.7}, "nearest_atom_to_that_site_now_A": 2.09, "Ag_to_that_A": 4.84, "host_atoms_well_off_their_sites": 2, "over_the_lowest_form_eV": {"r²SCAN": 1.7}}], "main_hops": [{"hop": 1, "between_forms": ["G", "E"], "atoms_that_move_A": [["Ag", 3.65]], "Ag_at_the_top": {"height_A": 1.59, "neighbours_A": {"Al": [2.47, 2.48, 2.57, 2.6, 2.71, 3.12, 3.14], "Cu": [2.77, 3.05, 3.2]}, "next_atom_beyond_those_A": 3.55, "Voronoi_volume_A3": 17.5}, "top_over_its_two_ends_eV": {"r²SCAN": [1.1, 1.61]}, "top_over_the_lowest_form_eV": {"r²SCAN": 1.96}}, {"hop": 2, "between_forms": ["one that isn't listed", "one that isn't listed"], "atoms_that_move_A": [["Cu", 2.69], ["Al", 1.69], ["Al", 0.99]], "Cu_at_the_top": {"height_A": 0.2, "neighbours_A": {"Al": [2.29, 2.33, 2.38, 2.49, 2.75], "Cu": [2.33, 2.52]}, "next_atom_beyond_those_A": 3.22, "Voronoi_volume_A3": 14.3}, "top_over_the_lowest_form_eV": {"r²SCAN": 2.1}}, {"hop": 3, "between_forms": ["I", "F"], "atoms_that_move_A": [["Ag", 2.45], ["Al", 1.56], ["Al", 1.37]], "Ag_at_the_top": {"height_A": 0.89, "neighbours_A": {"Al": [2.43, 2.45, 2.57, 2.62, 2.67], "Cu": [2.62, 2.68]}, "next_atom_beyond_those_A": 3.37, "Voronoi_volume_A3": 16.7}, "top_over_its_two_ends_eV": {"r²SCAN": [0.7, 1.34]}, "top_over_the_lowest_form_eV": {"r²SCAN": 2.13}}, {"hop": 4, "between_forms": ["D", "J"], "atoms_that_move_A": [["Cu", 2.82], ["Al", 1.32], ["Al", 1.02], ["Al", 0.84]], "Cu_at_the_top": {"height_A": 0.07, "neighbours_A": {"Al": [2.27, 2.3, 2.4, 2.4, 2.5], "Cu": [2.4]}, "next_atom_beyond_those_A": 2.98, "Voronoi_volume_A3": 13.4}, "top_over_its_two_ends_eV": {"r²SCAN": [1.99, 0.45]}, "top_over_the_lowest_form_eV": {"r²SCAN": 2.15}}, {"hop": 5, "between_forms": ["H", "F"], "atoms_that_move_A": [["Cu", 4.22]], "Cu_at_the_top": {"height_A": 2.55, "neighbours_A": {"Al": [2.34, 2.35, 2.35, 2.57, 2.63, 2.92], "Cu": [2.63]}, "next_atom_beyond_those_A": 3.25, "Voronoi_volume_A3": 15.6}, "top_over_its_two_ends_eV": {"r²SCAN": [1.34, 1.44]}, "top_over_the_lowest_form_eV": {"r²SCAN": 2.22}}], "lowest_route_along_[1-10]": {"highest_hop": 5, "migration_barrier_eV": {"r²SCAN": 2.22, "PBEsol": 2.36, "RPBE": 1.94}}, "lowest_route_along_[11-1]": {"highest_hop": 4, "migration_barrier_eV": {"r²SCAN": 2.15, "PBEsol": 2.18, "RPBE": 1.81}}}], "result": {"in the perfect crystal": {"migration_barrier_eV": {"r²SCAN": 1.37, "PBEsol": 1.4, "RPBE": 1.13}}, "along [1-10]": {"migration_barrier_eV": {"r²SCAN": 2.22, "PBEsol": 2.36, "RPBE": 1.94}}, "along [11-1]": {"migration_barrier_eV": {"r²SCAN": 2.15, "PBEsol": 2.18, "RPBE": 1.81}}, "segregation_energy_eV_negative_if_bound": {"r²SCAN": -1.05, "PBEsol": -1.06, "RPBE": -0.92}, "easiest_top_over_the_lowest_state_in_the_perfect_crystal_eV": {"r²SCAN": 1.1, "PBEsol": 1.12, "RPBE": 0.89}, "easiest_direction_less_the_perfect_crystal_eV": {"r²SCAN": 0.79, "PBEsol": 0.77, "RPBE": 0.69}, "agreement": "The methods agree on the sign. In r²SCAN, PBEsol and RPBE the migration barrier is higher along the boundary. They span 0.10 eV, or 13% of the largest.", "with_the_segregation_energy_counted": {"about": "That difference plus the segregation energy is the change in the activation energy of the flux that this defect carries, while it's dilute and in equilibrium with the perfect crystal. A strongly bound one soon fills its sites, and then gains less. Another defect may carry more.", "easiest_direction_less_the_perfect_crystal_eV": {"r²SCAN": -0.26, "PBEsol": -0.28, "RPBE": -0.23}, "agreement": "The methods agree on the sign. In r²SCAN, PBEsol and RPBE that flux has a lower activation energy along the boundary. They span 0.05 eV, or 18% of the largest."}, "log10_rates": {"about": "The common logarithm of (kT/h) exp(−E/kT), per second, with that migration barrier as E. The prefactor is assumed, and entropies and correlation are left out, so it may be off by a few powers of ten. It's for a defect that is already there.", "at_100_C": {"easiest direction": {"r²SCAN": -16.1, "PBEsol": -16.6, "RPBE": -11.6, "spread": 5.0}, "perfect crystal": {"r²SCAN": -5.6, "PBEsol": -6.0, "RPBE": -2.4, "spread": 3.6}}, "at_400_C": {"easiest direction": {"r²SCAN": -2.9, "PBEsol": -3.2, "RPBE": -0.4, "spread": 2.8}, "perfect crystal": {"r²SCAN": 2.9, "PBEsol": 2.7, "RPBE": 4.7, "spread": 2.0}}}}, "structures": {"of": "Ag in place of Cu, with one Cu vacancy, at the boundary, relaxed in r²SCAN", "cell_A": [[8.4873, 4.8752, 0.0], [0.0, 9.7504, 0.0], [0.0, 0.0, 24.1337]], "boundary_at_z_A": 12.07, "symbols": "Al Al Al Al Al Al Al Al Al Al Al Al Al Al Al Cu Cu Cu Cu Cu Cu Cu Cu Cu Cu Cu Al Al Al Al Al Al Al Al Al Al Al Al Al Al Al Al Al Al Al Al Al Al Al Al Al Al Al Al Al Al Al Al Al Al Al Al Al Al Al Al Al Al Al Al Al Al Al Al Al Al Al Al Al Al Al Al Al Al Al Al Al Al Al Al Al Al Al Al Al Al Al Al Al Al Al Al Al Cu Cu Cu Cu Cu Cu Cu Cu Cu Cu Cu Cu Cu Cu Cu Cu Cu Cu Cu Cu Cu Cu Cu Cu Cu Cu Cu Cu Cu Cu Cu Cu Cu Ag", "lowest_form_A": [[5.26, 6.21, 0.24], [5.37, 11.35, 0.3], [1.02, 3.48, 0.87], [1.04, 8.43, 1.06], [6.68, 4.68, 1.79], [3.84, 9.62, 1.83], [6.82, 9.65, 1.85], [3.94, 4.65, 1.85], [4.6, 9.84, 22.17], [7.44, 8.48, 22.81], [7.35, 13.24, 23.09], [3.24, 3.05, 23.46], [3.14, 7.98, 23.46], [8.26, 5.86, 23.91], [8.46, 10.73, 23.94], [2.21, 10.49, 0.03], [5.4, 8.66, 0.21], [7.33, 7.24, 1.54], [7.44, 12.09, 1.56], [3.24, 7.19, 1.64], [3.24, 2.31, 1.65], [5.28, 12.27, 22.18], [5.28, 7.36, 22.19], [1.08, 7.25, 22.24], [1.07, 2.35, 22.29], [2.49, 5.52, 24.07], [1.13, 5.89, 2.4], [1.09, 1.11, 2.41], [5.35, 12.13, 3.08], [5.32, 7.3, 3.09], [8.26, 13.34, 3.77], [8.25, 8.43, 3.79], [2.42, 3.54, 3.83], [2.45, 8.42, 3.84], [5.35, 4.74, 4.47], [5.36, 9.62, 4.48], [1.1, 1.24, 5.22], [1.12, 6.11, 5.22], [6.71, 7.3, 5.87], [6.7, 12.17, 5.86], [3.99, 7.27, 5.92], [3.99, 2.4, 5.91], [1.12, 8.47, 6.53], [1.1, 3.59, 6.54], [5.34, 4.99, 7.3], [5.37, 9.84, 7.32], [8.31, 11.06, 7.87], [8.3, 6.16, 7.91], [2.47, 10.97, 7.98], [2.47, 6.1, 8.0], [5.33, 7.3, 8.76], [5.34, 12.17, 8.7], [1.06, 8.63, 9.3], [1.09, 3.77, 9.34], [7.0, 9.94, 9.9], [6.68, 5.07, 9.77], [3.43, 9.69, 10.3], [3.68, 4.82, 10.19], [1.08, 6.23, 11.03], [1.09, 1.4, 11.08], [5.94, 13.61, 11.93], [5.77, 8.58, 11.76], [0.17, 8.79, 11.9], [0.09, 3.92, 11.96], [3.12, 7.81, 12.48], [3.12, 3.08, 12.44], [7.38, 11.04, 13.13], [7.35, 6.21, 12.92], [1.81, 9.87, 13.83], [4.44, 5.03, 13.88], [1.77, 5.01, 13.84], [4.47, 9.87, 13.87], [7.36, 8.62, 14.47], [7.37, 13.57, 14.47], [3.11, 2.44, 15.2], [3.11, 7.32, 15.23], [0.24, 1.27, 15.83], [0.24, 6.15, 15.84], [6.04, 11.03, 15.89], [6.04, 6.16, 15.88], [3.12, 9.84, 16.54], [3.12, 4.96, 16.54], [7.37, 13.38, 17.29], [7.37, 8.51, 17.29], [1.76, 7.33, 17.93], [1.77, 2.45, 17.93], [4.48, 7.35, 17.97], [4.48, 12.23, 17.97], [7.38, 6.17, 18.59], [7.38, 11.04, 18.6], [3.12, 9.71, 19.36], [3.13, 4.84, 19.37], [0.2, 3.6, 20.0], [0.21, 8.49, 20.01], [6.04, 3.67, 20.05], [6.03, 8.55, 20.07], [3.13, 7.38, 20.68], [3.13, 2.49, 20.69], [7.38, 5.94, 21.38], [7.39, 10.93, 21.4], [1.73, 4.74, 21.91], [1.76, 9.65, 21.93], [4.55, 4.92, 22.08], [7.45, 6.05, 3.74], [7.49, 10.94, 3.79], [3.23, 6.01, 3.82], [3.22, 10.9, 3.84], [7.47, 4.86, 5.85], [7.48, 9.72, 5.87], [3.24, 9.7, 5.92], [3.23, 4.83, 5.91], [7.46, 13.42, 7.94], [7.46, 8.54, 7.98], [3.26, 8.53, 8.05], [3.24, 3.65, 8.02], [3.13, 2.41, 10.12], [3.19, 7.24, 10.16], [7.43, 7.39, 10.25], [7.45, 12.36, 10.21], [5.22, 6.22, 11.46], [1.01, 7.36, 13.68], [1.03, 2.46, 13.66], [5.23, 7.36, 13.77], [5.22, 12.26, 13.8], [0.99, 8.57, 15.84], [1.0, 3.69, 15.84], [5.25, 8.58, 15.89], [5.25, 3.72, 15.88], [1.0, 9.77, 17.93], [1.0, 4.89, 17.93], [5.25, 4.91, 17.97], [5.25, 9.79, 17.97], [1.0, 1.22, 20.02], [1.0, 6.1, 20.01], [5.26, 6.14, 20.05], [5.25, 11.0, 20.07], [5.24, 11.14, 11.41]], "top_of_the_easiest_route_A": [[5.26, 6.21, 0.24], [5.37, 11.35, 0.3], [1.02, 3.48, 0.87], [1.04, 8.43, 1.06], [6.68, 4.68, 1.79], [3.84, 9.62, 1.83], [6.82, 9.65, 1.85], [3.94, 4.65, 1.85], [4.6, 9.84, 22.17], [7.44, 8.48, 22.81], [7.35, 13.24, 23.09], [3.24, 3.05, 23.46], [3.14, 7.98, 23.46], [8.26, 5.86, 23.91], [8.46, 10.73, 23.94], [2.21, 10.49, 0.03], [5.4, 8.66, 0.21], [7.33, 7.24, 1.54], [7.44, 12.09, 1.56], [3.24, 7.19, 1.64], [3.24, 2.31, 1.65], [5.28, 12.27, 22.18], [5.28, 7.36, 22.19], [1.08, 7.25, 22.24], [1.07, 2.35, 22.29], [2.49, 5.52, 24.07], [1.14, 5.88, 2.38], [1.1, 1.1, 2.4], [5.36, 12.13, 3.07], [5.34, 7.29, 3.08], [8.28, 13.33, 3.75], [8.28, 8.43, 3.77], [2.44, 3.54, 3.82], [2.46, 8.41, 3.82], [5.39, 4.74, 4.44], [5.39, 9.61, 4.45], [1.13, 1.23, 5.21], [1.15, 6.09, 5.21], [6.75, 7.27, 5.86], [6.76, 12.15, 5.87], [4.05, 7.25, 5.86], [4.09, 2.41, 5.84], [1.17, 8.44, 6.5], [1.17, 3.59, 6.52], [5.42, 4.92, 7.28], [5.42, 9.77, 7.29], [8.32, 10.98, 7.92], [8.35, 6.09, 7.88], [2.6, 11.0, 7.86], [2.54, 6.08, 7.96], [5.43, 7.24, 8.63], [5.44, 12.13, 8.62], [1.2, 8.35, 9.24], [1.19, 3.82, 9.36], [6.84, 9.84, 9.89], [6.79, 4.94, 9.91], [4.08, 9.81, 9.94], [3.93, 4.9, 10.13], [1.17, 6.09, 10.92], [1.43, 1.05, 10.22], [5.42, 12.76, 11.39], [5.51, 6.82, 11.45], [0.12, 8.79, 11.78], [-0.12, 3.82, 11.99], [2.97, 8.62, 12.21], [2.69, 2.7, 12.4], [7.46, 11.25, 12.7], [7.14, 6.18, 13.8], [1.38, 10.14, 13.82], [4.63, 4.82, 13.72], [1.64, 4.88, 13.75], [4.07, 9.99, 14.18], [7.23, 8.89, 14.53], [7.31, 13.3, 14.49], [3.0, 2.53, 15.16], [3.02, 7.31, 15.17], [0.09, 1.36, 16.03], [0.24, 6.17, 15.8], [6.0, 11.06, 15.93], [5.78, 6.21, 15.99], [3.02, 9.9, 16.64], [3.06, 4.99, 16.52], [7.31, 13.39, 17.29], [7.3, 8.55, 17.32], [1.69, 7.35, 17.92], [1.73, 2.49, 17.95], [4.37, 7.39, 18.04], [4.43, 12.24, 17.99], [7.32, 6.18, 18.61], [7.34, 11.06, 18.61], [3.08, 9.72, 19.42], [3.09, 4.85, 19.37], [0.18, 3.62, 20.01], [0.18, 8.49, 20.03], [6.01, 3.67, 20.05], [6.0, 8.56, 20.07], [3.11, 7.38, 20.7], [3.11, 2.5, 20.7], [7.36, 5.92, 21.39], [7.38, 10.93, 21.41], [1.71, 4.75, 21.91], [1.74, 9.65, 21.94], [4.53, 4.93, 22.08], [7.48, 6.04, 3.74], [7.52, 10.93, 3.79], [3.25, 6.01, 3.8], [3.24, 10.9, 3.83], [7.53, 4.83, 5.83], [7.52, 9.7, 5.85], [3.29, 9.69, 5.88], [3.29, 4.82, 5.87], [7.54, 13.39, 7.93], [7.56, 8.51, 7.93], [3.33, 8.47, 7.96], [3.31, 3.67, 7.95], [3.36, 2.49, 10.07], [3.32, 7.28, 10.12], [7.58, 7.32, 10.04], [7.54, 12.22, 10.14], [3.19, 6.22, 12.4], [1.07, 7.39, 13.57], [0.02, 1.42, 12.0], [5.04, 7.47, 13.77], [5.18, 12.14, 13.69], [0.93, 8.62, 15.81], [0.92, 3.71, 15.82], [5.13, 8.62, 15.95], [5.17, 3.68, 15.87], [0.94, 9.77, 17.96], [0.96, 4.92, 17.93], [5.19, 4.9, 17.98], [5.19, 9.82, 18.02], [0.97, 1.24, 20.04], [0.97, 6.11, 20.02], [5.23, 6.14, 20.06], [5.23, 11.01, 20.09], [5.61, 9.54, 12.14]]}, "notes_on_the_results": {"doubts": ["For Ag in place of Cu, with one Cu vacancy, at the boundary: its lowest form has an atom on another element's site, and might come apart. Such forms weren't sought systematically, so other cells may have one that was missed.", "For Ag in place of Cu, with one Cu vacancy, at the boundary: its route along [1-10] passes a form with an atom on another element's site, and such routes weren't sought systematically.", "For Ag in place of Cu, with one Cu vacancy, at the boundary: its route along [11-1] passes a form with an atom on another element's site, and such routes weren't sought systematically.", "For Ag in place of Cu, with one Cu vacancy, in the perfect crystal: its route in any direction passes a form with an atom on another element's site, and such routes weren't sought systematically."]}, "run_times": ["search for forms and paths on the learned potential PET-MAD (137 atoms): 11,291 s on 16 vCPUs (Intel Xeon).", "r²SCAN relaxations of forms, paths and saddles in the DFT code, 18 runs (137 atoms): 16 to 200 s each on one H100.", "force constants on the learned potential PET-MAD, from which DFT's optimiser starts, 15 runs (137 atoms): 37 to 371 s each on 8 vCPUs (AMD EPYC, Intel Xeon).", "search for forms and paths on the learned potential PET-MAD, 15 runs (95 to 137 atoms): 2 to 2,354 s each on 8 vCPUs (AMD EPYC, Intel Xeon).", "r²SCAN single point, with a search for lower electronic states, in the DFT code, 15 runs (137 atoms): 28 to 40 s each on one H100.", "PBEsol stresses of the perfect crystal, for its lattice, in the DFT code (6 atoms): 51 s on 16 vCPUs (AMD EPYC).", "PBEsol single point, with a search for lower electronic states, in the DFT code, 5 runs (137 atoms): 16 to 18 s each on one H100.", "RPBE stresses of the perfect crystal, for its lattice, in the DFT code (6 atoms): 49 s on 16 vCPUs (AMD EPYC).", "RPBE single point, with a search for lower electronic states, in the DFT code, 6 runs (137 to 138 atoms): 16 to 23 s each on one H100.", "r²SCAN single point, with a search for lower electronic states, in the DFT code (138 atoms): 25 s on one H200.", "PBEsol single point, with a search for lower electronic states, in the DFT code (138 atoms): 15 s on one H200.", "r²SCAN relaxations of forms, paths and saddles in the DFT code, 7 runs (95 atoms): 108 to 717 s each on 8 vCPUs (AMD EPYC 9755).", "r²SCAN single point, with a search for lower electronic states, in the DFT code, 7 runs (95 to 96 atoms): 247 to 611 s each on 8 vCPUs (AMD EPYC, AMD EPYC 9755).", "PBEsol single point, with a search for lower electronic states, in the DFT code, 3 runs (95 to 96 atoms): 120 to 190 s each on 8 vCPUs (AMD EPYC, AMD EPYC 9755).", "RPBE single point, with a search for lower electronic states, in the DFT code, 3 runs (95 to 96 atoms): 129 to 173 s each on 8 vCPUs (AMD EPYC, AMD EPYC 9755)."]}